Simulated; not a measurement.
{"formula": "Pt5PbSi", "space_group": "P4/mmm", "property": "optical response and colour of a metal", "method": {"name": "r²SCAN", "program": "dft", "known_error": "In our tests on 21 metals, its reflectance near 633 nm missed the measured one by 4 percentage points in the median, but by 19 to 28 in copper, TiN and AuAl₂, and in an earlier test by 38 in VN."}, "notes": ["The spectrum is that of independent particles, without local fields or spin–orbit coupling. The free electrons' damping isn't calculated, but taken as 0.1 eV. The transitions between bands are smeared by 0.1 eV, and their lifetimes, which would smooth peaks and dips, are left out.", "A reflectance is a flat surface's at normal incidence, and the colour is that of its mirror reflection in daylight. They and ε are means over polarisations. The film is free-standing and has that mean ε, and the sunlight is AM1.5G. The sphere is far smaller than the wavelength, and a value for a range is a mean over photon energy.", "The lowest plasmon is taken as the first energy at which ε₁ rises through zero with an ε₂ under 2, or under 5 if that zero is sharp. The strongest peak of energy loss can lie far higher. Over 8 eV ε₁ often grazes zero, so the plasmon can be many eV wide, and another zero could have counted. Its energy hasn't been tested against measurement."], "values": {"unscreened_plasma_energy_of_free_electrons_eV": 2.91, "least_unscreened_plasma_energy_over_polarisations_eV": 2.7, "polarisation_of_plasmon_and_onset": "along c", "lowest_plasmon_eV": 18.4, "interband_onset_eV": null, "reflectance_percent": {"450 nm": 63, "550 nm": 62, "633 nm": 63, "650 nm": 64}, "permittivity_at_633_nm": {"ε1": -0.96, "ε2": 38}, "interband_ε2": {"0.5 eV": 14, "0.75 eV": 18, "1 eV": 23, "1.25 eV": 61, "1.5 eV": 42, "2 eV": 36, "3 eV": 17, "5 eV": 7.7}, "plasmonic_quality_−ε1/ε2_at_633_nm": 0.03, "colour_CIELAB": {"L*": 83, "a*": 1, "b*": 0, "C*": 1}, "sunlight_absorbed_by_an_opaque_piece_percent": 39, "daylight_through_a_10_nm_film_percent": 13, "width_of_hyperbolic_range_eV": 0.0, "absorption_of_a_small_sphere_in_water_um2_per_um3": {"400 to 700 nm": 11, "700 to 1350 nm": 2.4}, "mean_interband_ε2_from_800_to_2500_nm": 33}, "structure": {"cell": {"a": 3.994, "c": 7.219}, "sites": [["Pt", "1a", 0, 0, 0], ["Pt", "4i", 0, 0.5, 0.3033], ["Pb", "1c", 0.5, 0.5, 0], ["Si", "1b", 0, 0, 0.5]], "relaxed_in": "r²SCAN", "starting_structure": "a calculated one from the Materials Project"}, "ground_state": {"method": "r²SCAN", "program": "dft", "energy_above_hull_meV_per_atom": 16, "magnetic_order": "none"}, "notes_on_the_results": {"notes": ["The free electrons' plasma energy is 2.91 eV (2.7 across c and 3.3 along c). The plasmon is given for light polarised along c, where the crystal conducts best. That polarisation's ε₁ first rises through zero at 0.44 eV, but with an ε₂ of 23 that is too damped to count as a plasmon. The lowest zero that is sharp, or has little loss, is the plasmon at 18.40 eV.", "Up to 8 eV, the mean ε₂ of the transitions between bands has a local peak of 62 at 1.2 eV. For light polarised along c, the ε₂ of the transitions between bands is already over 1 at 0.3 eV, the lowest energy that is looked at, so no onset is given. A clear window, in which it stays under 1 just above the plasmon, is looked for only where the plasmon lies under 5 eV.", "At 633 nm, by axis, ε is −1.8 + 43i across c and 0.78 + 27i along c. Depending on the polarisation, it reflects 66% across c and 58% along c, a contrast of 8 points.", "The absorption of a small sphere of it in water has no strong, clear peak between 0.5 and 5 eV, but rises to 61 μm² per μm³ by 5 eV. The sphere's plasmon needs ε₁ near −3.5 and a small ε₂.", "From 5.05 eV to 5.60 eV, ε₁ is negative for one polarisation and positive for another, and that is the widest of several such stretches. But to count as hyperbolic it has to be larger in size than ε₂ in both, and no such range is 0.05 eV wide. Within that stretch it comes nearest at 5.17 eV, where ε is −0.87 + 7.5i across c and 0.74 + 6.2i along c."]}, "run_times": {"this_property": ["r²SCAN single point with independent-particle optics (7 atoms, 512 k-points, 60 empty bands): 6.3 min on 4 vCPUs (AMD EPYC)."]}}